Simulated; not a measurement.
{"formula": "Th3B2C3", "space_group": "P2/m", "property": "optical response and colour of a metal", "method": {"name": "r²SCAN", "program": "dft", "known_error": "In our tests on 21 metals, its reflectance near 633 nm missed the measured one by 4 percentage points in the median, but by 19 to 28 in copper, TiN and AuAl₂, and in an earlier test by 38 in VN."}, "notes": ["The spectrum is that of independent particles, without local fields or spin–orbit coupling. The free electrons' damping isn't calculated, but taken as 0.1 eV. The transitions between bands are smeared by 0.1 eV, and their lifetimes, which would smooth peaks and dips, are left out.", "A reflectance is a flat surface's at normal incidence, and the colour is that of its mirror reflection in daylight. They and ε are means over polarisations. The film is free-standing and has that mean ε, and the sunlight is AM1.5G. The sphere is far smaller than the wavelength, and a value for a range is a mean over photon energy.", "The lowest plasmon is taken as the first energy at which ε₁ rises through zero with an ε₂ under 2, or under 5 if that zero is sharp. The strongest peak of energy loss can lie far higher. Over 8 eV ε₁ often grazes zero, so the plasmon can be many eV wide, and another zero could have counted. Its energy hasn't been tested against measurement."], "structure": {"cell": {"a": 3.745, "b": 3.795, "c": 9.248, "beta": 99.74}, "sites": [["Th", "1a", 0, 0, 0], ["Th", "2n", 0.3804, 0.5, 0.6983], ["B", "2m", 0.1375, 0, 0.4396], ["C", "1e", 0.5, 0.5, 0], ["C", "2m", 0.1146, 0, 0.2757]], "relaxed_in": "r²SCAN", "starting_structure": "a calculated one from the Materials Project"}, "values": {"unscreened_plasma_energy_of_free_electrons_eV": 3.46, "least_unscreened_plasma_energy_over_polarisations_eV": 2.16, "polarisation_of_plasmon_and_onset": "in the direction in which the crystal conducts best", "lowest_plasmon_eV": 14.42, "interband_onset_eV": null, "reflectance_percent": {"450 nm": 34, "550 nm": 38, "633 nm": 43, "650 nm": 44}, "permittivity_at_633_nm": {"ε1": 2.9, "ε2": 13}, "interband_ε2": {"0.5 eV": 36, "0.75 eV": 24, "1 eV": 19, "1.25 eV": 14, "1.5 eV": 12, "2 eV": 12, "3 eV": 8.5, "5 eV": 6.5}, "colour_CIELAB": {"L*": 68, "a*": 3, "b*": 4, "C*": 5}, "sunlight_absorbed_by_an_opaque_piece_percent": 53, "daylight_through_a_10_nm_film_percent": 38, "width_of_hyperbolic_range_eV": 0.0, "absorption_of_a_small_sphere_in_water_um2_per_um3": {"400 to 700 nm": 18, "700 to 1350 nm": 8.3}, "mean_interband_ε2_from_800_to_2500_nm": 20}, "ground_state": {"method": "r²SCAN", "program": "dft", "energy_above_hull_meV_per_atom": 4, "magnetic_order": "none"}, "notes_on_the_results": {"notes": ["The free electrons' plasma energy is 3.46 eV (4.2 along a, 3.7 along b and 2.2 perpendicular to the ab plane). The plasmon is given for light polarised in the direction in which the crystal conducts best. That polarisation's ε₁ first rises through zero at 2.07 eV, but with an ε₂ of 6.6 that is too damped to count as a plasmon. The lowest zero that is sharp, or has little loss, is the plasmon at 14.42 eV.", "Up to 8 eV, the mean ε₂ of the transitions between bands has a local peak of 36 at 0.5 eV. For light polarised in the direction in which the crystal conducts best, the ε₂ of the transitions between bands is already over 1 at 0.3 eV, the lowest energy that is looked at, so no onset is given. A clear window, in which it stays under 1 just above the plasmon, is looked for only where the plasmon lies under 5 eV.", "At 633 nm, by axis, ε is −1.5 + 7.6i at 12° from a, 1.5 + 7.8i along b and 8.6 + 23i at 22° from c. Depending on the polarisation, the reflectance runs from 35 to 52%, a contrast of 17 points.", "The absorption of a small sphere of it in water has no strong, clear peak between 0.5 and 5 eV, but rises to 42 μm² per μm³ by 5 eV. The sphere's plasmon needs ε₁ near −3.5 and a small ε₂.", "From 0.33 eV to 2.12 eV, ε₁ is negative for one polarisation and positive for another, and that is the widest of several such stretches. But to count as hyperbolic it has to be larger in size than ε₂ in both, and no such range is 0.05 eV wide. Within that stretch it comes nearest at 1.26 eV, where ε is −11 + 14i at 5° from a and 12 + 15i nearly perpendicular to the ab plane."]}, "run_times": {"this_property": ["r²SCAN single point with independent-particle optics (8 atoms, 480 k-points, 76 empty bands): 41 min on 4 vCPUs (Intel Xeon)."]}}